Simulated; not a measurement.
{"formula": "Ca3Si4", "space_group": "P6_3/m", "property": "band gap", "method": {"name": "HSE06, without phonons or spin–orbit coupling, but for the values that name the coupling", "program": "dft", "known_error": "In our tests on 27 semiconductors to which it gave under 1 eV, HSE06 missed the measured gap by 0.2 eV on average."}, "notes": ["HSE06's band edges were sought on its k-mesh, at points where the ground state's bands lie at or near their edges, and where its own levels pointed to a narrower gap. So a place that symmetry doesn't fix is usually taken from those bands, and is only rough.", "Coordinates of k are in the reciprocal axes of the conventional cell."], "caution": "The crystal's structure or ground state is in some doubt; see the notes after the results.", "structure": {"cell": {"a": 8.529, "c": 14.89}, "sites": [["Ca", "2a", 0, 0, 0.25], ["Ca", "2b", 0, 0, 0], ["Ca", "2c", "1/3", "2/3", 0.25], ["Ca", "12i", 0.0939, 0.4215, 0.5972], ["Si", "2d", "2/3", "1/3", 0.25], ["Si", "4f", "1/3", "2/3", 0.0579], ["Si", "6h", 0.3824, 0.0562, 0.25], ["Si", "12i", 0.0911, 0.3548, 0.1105]], "relaxed_in": "r²SCAN", "starting_structure": "a calculated one from the Materials Project"}, "values": {"band_gap_eV": 0.72, "gap_type": "indirect", "valence_top_at": "near k = (0.21, 0.08, 0)", "conduction_bottom_at": "near k = (0.35, 0.22, 0)", "least_direct_gap_eV": 0.8, "least_direct_gap_at": "near k = (0.29, 0.14, 0)", "band_gap_with_spin_orbit_eV": 0.72}, "measured": ["Measured on Ca3Si4 (P63/m): band gap 0.63 eV (indirect; film composition close to Ca3Si4)."], "ground_state": {"method": "r²SCAN", "program": "dft", "energy_above_hull_meV_per_atom": 0, "band_gap_eV": 0.47, "magnetic_order": "none"}, "notes_on_the_results": {"notes": ["At their nearest, the two edges' k-points lie 0.21 Å⁻¹ apart.", "Spin–orbit coupling doesn't change the gap in r²SCAN on this structure, and so is taken not to change HSE06's.", "The remaining notes are on the crystal's structure and ground state.", "Learned potentials relaxed some other structures of this formula and put them higher, and DFT didn't calculate them, so one may still be lower."]}, "run_times": {"this_property": ["HSE06 single point with band energies (42 atoms, 2×2×2 k-mesh, bands at 5 k-points): 40 s on 32 vCPUs (AMD EPYC).", "r²SCAN+SOC single point with band energies (42 atoms, 32 k-points, with a search for the band edges over many further k-points): 43 s on 16 vCPUs (AMD EPYC).", "Together these used 33 vCPU-minutes.", "Of these, the runs added for a study of the band edges with spin–orbit coupling (methods run: r²SCAN+SOC) used 11 vCPU-minutes.", "A calculation may also rest on runs that weren't added for it."]}}